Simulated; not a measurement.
{"formula": "La6Cu5Ga", "space_group": "Cmmm", "property": "relaxed structure and formation energy", "method": {"name": "r²SCAN", "program": "our DFT code", "known_error": "On alloys and other crystals with few anions or none in our tests, it missed measured formation enthalpies by 0.05 eV per atom and volumes by 1.5% on average. Its competing phases and elements may have used any of our builds. Put on one zero, their energies agreed within 0.13 meV per atom in nine of ten, but about one magnetic run in fifty ended in another state."}, "notes": ["A learned potential took the relaxation's first steps, and DFT finished it. No distortion of lower symmetry was looked for, except any that an order of spins or orbitals brings, so the crystal may be unstable against one.", "The hull is built from a list of measured and predicted phases of these elements, in the same method. Most of those were relaxed by a learned potential and then loosely by DFT, which in a few left the potential's cell as it was.", "In our tests the cohesive energies of 22 transition metals missed by 0.4 eV per atom on average, and a compound carries its elements' errors in proportion.", "The states at the Fermi level are averaged over about 0.1 eV.", "A label such as La1 counts that element's sites, in the structure's order.", "The formation energy is relative to double hcp La, fcc Cu and α-Ga.", "Our list of phases has no other structure of this formula, so none was compared."], "structure": {"cell": {"a": 5.145, "b": 15.572, "c": 7.386}, "sites": [["La", "4k", 0, 0, 0.2389], ["La", "8n", 0, 0.3294, 0.2516], ["Cu", "2b", 0.5, 0, 0], ["Cu", "4i", 0, 0.167, 0], ["Cu", "4j", 0, 0.1543, 0.5], ["Ga", "2c", 0.5, 0, 0.5]], "relaxed_in": "r²SCAN", "before_relaxation": {"source": "a calculated one from the Alexandria database", "space_group": "Cmmm", "cell": {"a": 5.176, "b": 15.631, "c": 7.382}, "sites": [["La", "4k", 0, 0, 0.2398], ["La", "8n", 0, 0.3297, 0.2514], ["Cu", "2b", 0.5, 0, 0], ["Cu", "4i", 0, 0.1671, 0], ["Cu", "4j", 0, 0.1553, 0.5], ["Ga", "2c", 0.5, 0, 0.5]]}}, "values": {"formation_energy_eV_per_atom": -0.196, "energy_above_hull_meV_per_atom": 60, "cohesive_energy_eV_per_atom": 4.02, "band_gap_eV": 0.0, "states_at_fermi_level_per_eV_per_atom": 0.71, "unenhanced_sommerfeld_coefficient_mJ_per_K2_per_mol_of_atoms": 1.67, "density_g_per_cm3": 6.85, "volume_Å3_per_atom": 24.66, "magnetic_order": "none", "dimensions_of_bonding": 3, "is_polar": false, "nearest_neighbours_Å": {"La–Cu": 3.08, "La–Ga": 3.22}, "neighbours": {"La1": "6 Cu (2 at 3.08, 2 at 3.12 and 2 at 3.14 Å), 2 Ga at 3.22 Å and 6 La (1 at 3.53, 4 at 3.70 and 1 at 3.86 Å)", "La2": "7 Cu at 3.14 to 3.29 Å, 1 Ga at 3.23 Å and 6 La at 3.57 to 3.72 Å", "Cu1": "8 La (4 at 3.12 and 4 at 3.24 Å)", "Cu2": "8 La (4 at 3.14 and 4 at 3.17 Å)", "Cu3": "8 La (2 at 3.08, 4 at 3.17 and 2 at 3.29 Å)", "Ga": "8 La (4 at 3.22 and 4 at 3.23 Å)"}, "shortest_distances_of_other_pairs_Å": {"Cu–Ga": 3.52, "Cu–Cu": 3.65}, "lowest_mixture_of_other_formulas": [{"formula": "LaCu", "space_group": "Pnma", "share_of_atoms": 0.611, "formation_energy_eV_per_atom": -0.162, "structure_is_from": "the Materials Project"}, {"formula": "La5Ga3", "space_group": "P4/ncc", "share_of_atoms": 0.222, "formation_energy_eV_per_atom": -0.557, "structure_is_from": "the Materials Project"}, {"formula": "LaCu2", "space_group": "P6/mmm", "share_of_atoms": 0.167, "formation_energy_eV_per_atom": -0.195, "structure_is_from": "the Materials Project"}], "energy_above_that_mixture_meV_per_atom": 60}, "repeats": [{"of": "relaxation and ground state", "report": ["VASP relaxed La₆Cu₅Ga again in r²SCAN, from our DFT code's structure but with its own starting spins, with VASP's own PAW files and energies of the elements. Our DFT code's values are in brackets.", "It has space group Cmmm, with a = 5.159 Å (5.145 Å), b = 15.593 Å (15.572 Å), c = 7.362 Å (7.386 Å), and no atom shifted by more than 0.029 Å within the cell.", "Formation energy: −0.197 eV per atom (−0.196).", "Volume: 24.68 Å³ per atom (24.66).", "Gap: 0.00 eV (0.00)."], "run_times": {"this_calculation": ["The learned potential PET-OMat, finite-difference Hessian to precondition DFT's relaxation, 2 runs (12 atoms): 10 to 11 s each on 4 vCPUs (AMD EPYC)."]}}], "notes_on_the_results": {"notes": ["No lower state came from starting with parallel or opposed spins."]}, "run_times": {"relaxation_and_ground_state": ["The learned potential PET-MAD, first guess at the structure, which DFT may not use (12 atoms): 16 s on 4 vCPUs (AMD EPYC).", "Our DFT code, r²SCAN single point, 2 runs (12 atoms): 28 s (144 k-points, light settings) and 53 s (48 k-points, spin-polarised) on 4 vCPUs (Intel Xeon).", "Our DFT code, r²SCAN single point, 10 runs: from 11 s (12 atoms, 320 k-points) to 26 s (12 atoms, 144 k-points, spin-polarised, light settings) on 16 vCPUs, summing to 2.8 min.", "Our DFT code, r²SCAN relaxation (12 atoms, 144 k-points, 5 steps): 16 s on 16 vCPUs (AMD EPYC).", "Our DFT code, r²SCAN single point with band energies (12 atoms, 160 k-points, bands at 134 k-points): 20 s on 16 vCPUs (AMD EPYC).", "Together these used 61 vCPU-minutes."]}}